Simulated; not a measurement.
{"formula": "Ag2InGaTe4", "space_group": "I-4", "property": "point defect", "of": {"defect": "Ag on In's site"}, "method": {"name": "HSE06 supercell at one k-point, with the atoms held where r²SCAN+rVV10 left them after a search in PBEsol, and corrected for its size", "program": "VASP 6.6.1, with our DFT code for the band gap and the permittivities, and pydefect 0.10.1 for the correction", "known_error": "This sort of defect wasn't checked systematically, but donors' levels deeper than 0.1 eV were 0.3 eV from measured ones on average, and anion vacancies' 0.5 eV."}, "notes": ["Charges from +2 to −4 were calculated, in a supercell of 48 atoms whose images lie 11.9 Å apart. There, at one mean-value k-point, away from Γ, VASP relaxed 22 defect structures with PBEsol, and then, with r²SCAN+rVV10, the best at each charge that the defect held. A relaxation stops, often at its first step in the second functional, once it is predicted to gain under 4 meV more in the first or 8 meV in the second, and that gain is counted. One that runs out of steps may have up to 50 meV left. The size correction (after Kumagai and Oba) uses a static permittivity of 11.9 to 12.5 by axis.", "Where Ag has a partly filled d or f shell, its levels are less sure, since its structures and spins come from semilocal functionals, and a hybrid too can misplace such a shell.", "Each charge's spin was chosen at a k-point that splits degenerate levels, and in PBEsol unless another came close there, so a higher one may be the true one. Only the nearest neighbours are listed, so longer bonds may be left out.", "The remaining notes are on the crystal's structure and ground state.", "r²SCAN+rVV10 puts Cu's and Ag's filled d levels too high, so such a compound's gap is typically 0.6 to 1.1 eV too narrow, and can close.", "With spin–orbit coupling a gap in r²SCAN+rVV10 is usually too narrow, so it needn't be nearer the real one than the gap without."], "caution": "Some of these results are doubtful; see the notes after them.", "values": {"host_band_gap_eV": 1.13, "stable_charges": [0, -1, -2], "transition_levels": [{"charges": "0/-1", "above_valence_band_eV": null, "below_conduction_band_eV": null}, {"charges": "-1/-2", "above_valence_band_eV": null, "below_conduction_band_eV": null}]}, "structure": {"cell": {"a": 6.398, "c": 12.418}, "sites": [["Ag", "2a", 0, 0, 0], ["Ag", "2c", 0, 0.5, 0.25], ["In", "2b", 0, 0, 0.5], ["Ga", "2d", 0, 0.5, 0.75], ["Te", "8g", 0.2373, 0.2573, 0.8697]], "relaxed_in": "r²SCAN+rVV10", "starting_structure": "a calculated one from the Materials Project"}, "ground_state": {"method": "r²SCAN+rVV10", "program": "our DFT code", "energy_above_hull_meV_per_atom": 2, "magnetic_order": "none"}, "notes_on_the_results": {"notes": ["VASP then ran HSE06 on four of the defect's structures and on the perfect cell, with the atoms held. Those are the states that were stable in r²SCAN or might become so, with any other spin that lay lowest in PBEsol but that neither of the two could hold, and the hybrid hasn't tested any other charge. The valence-band top is the perfect cell's highest level, moved by r²SCAN's step from its k-point to the true top, and the gap of 1.1 eV is HSE06's by our DFT code. These values leave out spin–orbit coupling, which narrows the ground state's gap by 0.19 eV.", "A carrier is widely spread in the hybrid. In so small a cell its exchange with itself and the size correction then make its level too deep, so that isn't settled. In our tests such acceptors came out 0.15 to 0.35 eV deeper than measured.", "As the Fermi level rises through the gap, the defect's charge goes from 0 to −1, then −2. (0/−1) isn't settled, and came out 0.17 eV above the valence-band top and 0.96 eV below the conduction-band bottom. (−1/−2) isn't settled, and came out 0.58 eV above the valence-band top and 0.55 eV below the conduction-band bottom. No positive state was found to be stable in the gap (though the crossing (+1/0) lies only 0.08 eV inside the valence band).", "Counting from the valence-band top, the study from r²SCAN+rVV10's energies, in the same gap, has (0/−1) at 0.10 eV; (−1/−2) at 0.46 eV. Not all of that study's levels are settled.", "At a charge of −2, it has 4 Te at 2.75 Å, where In had 4 Te at 2.80 Å. At a charge of −1, with one unpaired electron and 41% of the atoms' spin on two Te and one Ag, it has 4 Te at 2.75 Å, where In had 4 Te at 2.80 Å. At a charge of 0, it has 4 Te at 2.74 Å, where In had 4 Te at 2.80 Å.", "At a charge of 0 a carrier has a wide orbital, which in so small a cell gains up to 0.09 eV too much by exchange with itself, so it may be bound that much less.", "In r²SCAN another spin lay about as low at a charge of 0. The hybrid may not have been run with that spin, so such a charge may be more stable than it seems here."]}, "run_times": {"this_property": ["Our DFT code, r²SCAN single point, 2 runs (8 atoms): 10 s (36 k-points) and 18 s (144 k-points) on 4 vCPUs (AMD EPYC).", "Our DFT code, r²SCAN single point with band energies, 3 runs (8 atoms): from 9 s (75 k-points, bands at 4 k-points) to 27 s (5×5×5 k-mesh, bands at 80 k-points) on 4 vCPUs (AMD EPYC), summing to 49 s.", "Our DFT code, HSE06 single point, 2 runs (8 atoms, 75 k-points): 35 to 38 s each on 16 vCPUs (AMD EPYC).", "Our DFT code, r²SCAN DFPT Γ-point phonons, permittivity and Born charges with their ground state (8 atoms, 144 k-points, further k-points of its own for the field's response): 1.9 min on 16 vCPUs (AMD EPYC).", "pydefect, finite-size charge corrections, 27 runs: 2 to 3 s each on 4 vCPUs (AMD EPYC), summing to 69 s.", "Its runs, timed or not, include those on the perfect crystal, and the semilocal search for the defect's structures."]}}